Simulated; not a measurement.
{"series": "On the (10-14) face of a dichloride of the CdCl₂ type, Hacnac hands one acnac to a metal atom, and leaves with one of the surface's halogen atoms", "what_changes": "the compound", "about": "These values are gathered from the members' own records, and the series may have further members that aren't given here. A pair of members is compared in the methods that have both. The methods disagree on it if two put it in opposite orders, each by more than any stated margin, and it's otherwise too close to tell if one is within that margin. Signs are counted likewise. A percentage is null where the mean size is within the margin. Agreement between methods doesn't show that they're right.", "quantities": [{"quantity": "the adsorption energy, in eV", "methods_and_checks": ["A model of a step in thermal atomic layer etching. Materials and reagents are varied systematically, so this pair needn't be a known or workable etch. A star marks what is bound to the surface. Each gas is the one written molecule, though some would condense or form dimers, as those of Al and Ga do strongly. Plane-wave PAW DFT on slabs in the DFT code, with no zero-point terms. A learned potential proposed the structures, r²SCAN+rVV10 converged them, and any other method is a single point on those. This sort missed our check against the temperatures at which chlorosilanes begin to exchange Cl for F on fluoride powders, which tests only an order. Over 14 cases, the path's highest point over the free reagent in r²SCAN+rVV10 put 16 of 22 like pairs (73%) in the measured order, where the mark was 75% and chance gives 50%. No other reagent or sort of surface was tested. Si(CH₃)₄, which doesn't react, lay above SiCl₄ on 5 of the 5 fluorides that have both values, where the mark was 5 of 6. No single step's measured barrier was found. RPBE has no dispersion term, so can put a state that dispersion binds, as it does a large adsorbed molecule, far too high. The methods' agreement is therefore also counted without it. A search with twice the effort and another seed led DFT to a highest saddle or a product over 0.1 eV lower in 8 of 28 repeated cases (by up to 1.19 eV), and to another sort of outcome in 3. On bare oxides alone, it found a lower one in 4 of 7. "], "members": [{"member": "MgCl₂", "note": "Cl* + Hacnac → acnac* + HCl. acnac is 4-iminopent-2-en-2-olate. Its own record lists a doubt.", "r²SCAN+rVV10": -1.55, "HSE06-D3(BJ)": -1.51, "rev-vdW-DF2": -1.38, "RPBE": -0.5, "ωB97M-V": -1.62}, {"member": "NiCl₂", "note": "Cl* + Hacnac → acnac* + HCl. acnac is 4-iminopent-2-en-2-olate.", "r²SCAN+rVV10": -1.48, "HSE06-D3(BJ)": -1.34, "rev-vdW-DF2": -1.24, "RPBE": -0.15, "ωB97M-V": -1.53}], "agreement": {"margin": 0.03, "all methods but RPBE": {"on_each_member's_sign": {"agree": 2, "disagree": 0}, "on_each_pair's_order": {"agree": 1, "disagree": 0}}, "all methods": {"on_each_member's_sign": {"agree": 2, "disagree": 0}, "on_each_pair's_order": {"agree": 1, "disagree": 0}}, "HSE06-D3(BJ) against r²SCAN+rVV10": {"on_each_member's_sign": {"agree": 2, "disagree": 0}, "on_each_pair's_order": {"agree": 1, "disagree": 0}, "mean_difference": 0.09, "mean_absolute_difference_as_percent_of_the_mean_size": 5.9, "mean_absolute_difference_in_changes_between_members_as_percent_of_their_mean_size": 142.9}, "rev-vdW-DF2 against r²SCAN+rVV10": {"on_each_member's_sign": {"agree": 2, "disagree": 0}, "on_each_pair's_order": {"agree": 1, "disagree": 0}, "mean_difference": 0.205, "mean_absolute_difference_as_percent_of_the_mean_size": 13.5, "mean_absolute_difference_in_changes_between_members_as_percent_of_their_mean_size": 100.0}, "ωB97M-V against r²SCAN+rVV10": {"on_each_member's_sign": {"agree": 2, "disagree": 0}, "on_each_pair's_order": {"agree": 1, "disagree": 0}, "mean_difference": -0.06, "mean_absolute_difference_as_percent_of_the_mean_size": 4.0, "mean_absolute_difference_in_changes_between_members_as_percent_of_their_mean_size": 28.6}, "RPBE against r²SCAN+rVV10": {"on_each_member's_sign": {"agree": 2, "disagree": 0}, "on_each_pair's_order": {"agree": 1, "disagree": 0}, "mean_difference": 1.19, "mean_absolute_difference_as_percent_of_the_mean_size": 78.5, "mean_absolute_difference_in_changes_between_members_as_percent_of_their_mean_size": 400.0}}}, {"quantity": "the reaction energy, in eV", "methods_and_checks": ["A model of a step in thermal atomic layer etching. Materials and reagents are varied systematically, so this pair needn't be a known or workable etch. A star marks what is bound to the surface. Each gas is the one written molecule, though some would condense or form dimers, as those of Al and Ga do strongly. Plane-wave PAW DFT on slabs in the DFT code, with no zero-point terms. A learned potential proposed the structures, r²SCAN+rVV10 converged them, and any other method is a single point on those. This sort missed our check against the temperatures at which chlorosilanes begin to exchange Cl for F on fluoride powders, which tests only an order. Over 14 cases, the path's highest point over the free reagent in r²SCAN+rVV10 put 16 of 22 like pairs (73%) in the measured order, where the mark was 75% and chance gives 50%. No other reagent or sort of surface was tested. Si(CH₃)₄, which doesn't react, lay above SiCl₄ on 5 of the 5 fluorides that have both values, where the mark was 5 of 6. No single step's measured barrier was found. RPBE has no dispersion term, so can put a state that dispersion binds, as it does a large adsorbed molecule, far too high. The methods' agreement is therefore also counted without it. A search with twice the effort and another seed led DFT to a highest saddle or a product over 0.1 eV lower in 8 of 28 repeated cases (by up to 1.19 eV), and to another sort of outcome in 3. On bare oxides alone, it found a lower one in 4 of 7. "], "members": [{"member": "MgCl₂", "note": "Cl* + Hacnac → acnac* + HCl. acnac is 4-iminopent-2-en-2-olate. The surface after is in the lowest form that was found with the ligand on that atom, and not the path's own. Its own record lists a doubt.", "r²SCAN+rVV10": 0.09, "rev-vdW-DF2": 0.1, "RPBE": 0.56, "HSE06-D3(BJ)": 0.11, "ωB97M-V": -0.02}, {"member": "NiCl₂", "note": "Cl* + Hacnac → acnac* + HCl. acnac is 4-iminopent-2-en-2-olate. The surface after is in the lowest form that was found with the ligand on that atom, and not the path's own.", "r²SCAN+rVV10": 0.0, "rev-vdW-DF2": 0.02, "RPBE": 0.85, "HSE06-D3(BJ)": 0.23, "ωB97M-V": 0.02}], "agreement": {"margin": 0.03, "all methods but RPBE": {"on_each_member's_sign": {"agree": 0, "disagree": 0, "too_close_to_tell": 2}, "on_each_pair's_order": {"agree": 0, "disagree": 1}}, "all methods": {"on_each_member's_sign": {"agree": 0, "disagree": 0, "too_close_to_tell": 2}, "on_each_pair's_order": {"agree": 0, "disagree": 1}}, "rev-vdW-DF2 against r²SCAN+rVV10": {"on_each_member's_sign": {"agree": 1, "disagree": 0, "too_close_to_tell": 1}, "on_each_pair's_order": {"agree": 1, "disagree": 0}, "mean_difference": 0.015, "mean_absolute_difference_as_percent_of_the_mean_size": 33.3, "mean_absolute_difference_in_changes_between_members_as_percent_of_their_mean_size": 11.1}, "HSE06-D3(BJ) against r²SCAN+rVV10": {"on_each_member's_sign": {"agree": 1, "disagree": 0, "too_close_to_tell": 1}, "on_each_pair's_order": {"agree": 0, "disagree": 1}, "mean_difference": 0.125, "mean_absolute_difference_as_percent_of_the_mean_size": 277.8, "mean_absolute_difference_in_changes_between_members_as_percent_of_their_mean_size": 233.3}, "ωB97M-V against r²SCAN+rVV10": {"on_each_member's_sign": {"agree": 0, "disagree": 0, "too_close_to_tell": 2}, "on_each_pair's_order": {"agree": 0, "disagree": 1}, "mean_difference": -0.045, "mean_absolute_difference_as_percent_of_the_mean_size": 144.4, "mean_absolute_difference_in_changes_between_members_as_percent_of_their_mean_size": 144.4}, "RPBE against r²SCAN+rVV10": {"on_each_member's_sign": {"agree": 1, "disagree": 0, "too_close_to_tell": 1}, "on_each_pair's_order": {"agree": 0, "disagree": 1}, "mean_difference": 0.66, "mean_absolute_difference_as_percent_of_the_mean_size": 1466.7, "mean_absolute_difference_in_changes_between_members_as_percent_of_their_mean_size": 422.2}}}]}